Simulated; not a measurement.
{"formula": "C13H14N2O", "space_group": "P-1", "property": "refractive index and optical absorption", "method": {"name": "r²SCAN+rVV10 by independent particles, moved to HSE06's gap, without excitons, local fields, phonons or spin–orbit coupling", "program": "dft", "known_error": "In our tests on three crystals of molecules or rare-gas atoms the refractive index was 6 to 9% too high, partly because their relaxed cells are denser than the measured ones."}, "notes": ["Local fields, which are strong in a molecule or a molecular ion, would lower the index most along its bonds, and can halve the birefringence, though they hardly changed a carbonate's.", "The onsets rest on HSE06's gap, which is too narrow in such crystals, and leave out excitons, which lower a real edge and so take back much of that error, or reverse it. In our two tests, that gap lay 0.3 and 0.4 eV above the measured edge of absorption."], "caution": "The crystal's structure or ground state is in some doubt; see the notes after the results.", "structure": {"cell": {"a": 6.982, "b": 7.016, "c": 12.283, "alpha": 94.24, "beta": 103.53, "gamma": 115.16}, "sites": [["C", "2i", 0.0024, 0.0438, 0.1813], ["C", "2i", 0.0032, 0.2749, 0.9119], ["C", "2i", 0.0608, 0.4006, 0.2844], ["C", "2i", 0.1033, 0.4715, 0.6261], ["C", "2i", 0.1075, 0.9461, 0.1286], ["C", "2i", 0.1182, 0.2718, 0.2258], ["C", "2i", 0.1795, 0.921, 0.4422], ["C", "2i", 0.2101, 0.0854, 0.8094], ["C", "2i", 0.213, 0.4007, 0.9027], ["C", "2i", 0.2114, 0.6341, 0.3255], ["C", "2i", 0.2687, 0.4485, 0.5778], ["C", "2i", 0.3166, 0.3046, 0.8514], ["C", "2i", 0.3334, 0.0723, 0.1162], ["H", "2i", 0.0805, 0.6513, 0.0502], ["H", "2i", 0.0582, 0.98, 0.4148], ["H", "2i", 0.1938, 0.3622, 0.4891], ["H", "2i", 0.2224, 0.9308, 0.5346], ["H", "2i", 0.2794, 0.3576, 0.2127], ["H", "2i", 0.2894, 0.0115, 0.7681], ["H", "2i", 0.2943, 0.573, 0.9341], ["H", "2i", 0.3286, 1.0187, 0.4194], ["H", "2i", 0.3405, 0.357, 0.6257], ["H", "2i", 0.3377, 0.1969, 0.067], ["H", "2i", 0.3808, 0.967, 0.0715], ["H", "2i", 0.4012, 0.6071, 0.5825], ["H", "2i", 0.4603, 0.1502, 0.1987], ["H", "2i", 0.4801, 0.3991, 0.8433], ["O", "2i", 0.3945, 0.7474, 0.3164], ["N", "2i", 0.0955, 0.7032, 0.3823], ["N", "2i", 0.1292, 0.6512, 0.6816]], "relaxed_in": "r²SCAN+rVV10", "starting_structure": "a measured one from the Crystallography Open Database"}, "values": {"refractive_index_at_long_wavelengths": 1.91, "electronic_permittivity": 3.66, "refractive_index_at_589_nm": 2.13, "refractive_index_at_589_nm_by_polarisation": {"at 38° from c": 1.56, "at 32° from a": 1.93, "at 30° from b": 2.73}, "birefringence_at_long_wavelengths": 0.731, "birefringence_at_589_nm": 1.172, "abbe_number": null, "onset_of_direct_absorption_at_1_per_μm_eV": 2.71, "onset_above_band_gap_eV": 0.11, "onset_of_direct_absorption_at_10_per_μm_eV": 2.71, "direct_absorption_at_589_nm_per_μm": 0, "efficiency_of_an_ideal_solar_cell_0.5_μm_thick_by_direct_absorption_percent": 8.3}, "ground_state": {"method": "r²SCAN+rVV10", "program": "dft", "energy_above_hull_meV_per_atom": 156, "magnetic_order": "none"}, "notes_on_the_results": {"notes": ["Every transition is moved up by 0.63 eV, which makes the least direct gap 2.71 eV, as in HSE06. The band gap in HSE06 is 2.59 eV, and without phonons nothing is absorbed between the two.", "The transition across r²SCAN+rVV10's least direct gap, at Γ, is allowed: its Kane energy 2|p|²/m is 1.52 eV, as a mean over polarisations.", "Some polarisation reaches 1 per μm at 2.71 eV, and at 3.48 eV all of them do, a spread of 0.78 eV. The first polarisation lies at 36° from b and the last at 32° from c, 44° apart.", "Up to 10 eV, the mean ε₂, smoothed by 0.1 eV, has 5 peaks, of which the lowest in energy and the most prominent are 6.1 at 2.8 eV, 1.3 at 4.2 eV, 3.6 at 6.3 eV and 1.6 at 7.4 eV.", "The mean index rises by 0.4454 from 656 to 486 nm, for an Abbe number of 2.5, which doesn't count, since the crystal absorbs at or near those wavelengths.", "Sunlight (AM1.5G) offers 5.1 mA/cm² above the band gap of 2.59 eV, of which a film 500 nm thick on a mirror, with no reflection at its front, absorbs 3.9 by direct transitions. With only the radiative loss of a perfect absorber with that gap, a film's efficiency would be 8.3%.", "The remaining notes are on the crystal's structure and ground state.", "Its volume ends 9% smaller than in the measured structure from which it began. The calculation leaves out thermal and zero-point expansion.", "In our tests on crystals of molecules, so narrow a gap in r²SCAN+rVV10 was typically 25 to 40% narrower than HSE06's, which may itself be too narrow."]}, "run_times": {"this_property": ["HSE06 single point with band energies (60 atoms, 24 k-points, bands at 4 k-points): 42 s on 32 vCPUs (AMD EPYC).", "r²SCAN+rVV10 single point with independent-particle optics (60 atoms, 32 k-points, 216 bands, k·p interpolation between the k-points): 36 s on 16 vCPUs (AMD EPYC).", "r²SCAN+rVV10 single point with independent-particle optics (60 atoms, 32 k-points, 1 k-point for the optics, 76 empty bands): 28 s on 16 vCPUs (AMD EPYC).", "Together these used 39 vCPU-minutes."]}}